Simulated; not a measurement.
{"conductor": "Al (fcc)", "boundary": "Σ49 (9-14)[11-2] symmetric tilt boundary", "disorientation_deg": 43.6, "series": ["The resistance of grain boundaries in Al (fcc): symmetric tilt about [11-2]", "The resistance of the Σ49 (9-14)[11-2] symmetric tilt boundary in cubic conductors"], "method": "Landauer transmission at zero bias between two semi-infinite perfect crystals, from plane-wave PAW DFT in our DFT code, in r²SCAN, PBEsol and LAK (the meta-GGA of Lebeda, Aschebrock and Kümmel), all on one structure. The junction's potential comes from a slab of 245 atoms, with about 15 Å or more of each crystal, k-points that span 38 Å or more, a Gaussian smearing of 0.1 eV and no search for lower electronic states. Each crystal's potential comes from a bulk run of its own. The plane waves fade out smoothly around 300 eV in r²SCAN, 300 eV in PBEsol and 570 eV in LAK. The conductance per area, G, is averaged over the electrons' energies at 300 K, with the atoms at rest, and is summed over 444 inequivalent k-points in r²SCAN, which the program refined. With G₁ and G₂ the perfect crystals' ballistic conductances, the specific resistance is 1/G − (1/G₁ + 1/G₂)/2, a formula that takes the arriving electrons' directions to be randomised. 1 fΩ m² is 10⁻¹⁵ Ω m². In r²SCAN, PBEsol and LAK we left out the program's second self-consistent run, at 300 K and on refined k-points.", "structure_found_by": "The clean boundary is flat, ordered and at 0 K. 1,693 trials on interatomic potentials, ranked by the learned potential PET-MAD, proposed its forms. r²SCAN relaxed the best in a periodic bicrystal, whose boundaries are about 14 Å apart, and this is the lowest that ended soundly, or the simplest that ties with it. It was then set between two perfect crystals at r²SCAN's lattice, which were held at the offset of that bicrystal's grains, and r²SCAN relaxed the 20 Å between them again, in a slab with about 7 Å or more of each.", "tests": "On 15 ordered grain boundaries in 11 conductors, 25 Å of each crystal in the slab changed the resistance by at most 0.5%. Relaxing a region about 10 Å thicker around each of those boundaries changed its resistance by at most 2%. As a second code, SIESTA with TBtrans repeated 200 of our smaller ordered boundaries in PBEsol, on the same structures and by the same formula. Of those, 95 had a guest, and 183 were drawn at random. It gave no result on 2 more. Our DFT code's whole resistance differed from SIESTA's by a median 1.3%, and by at most 20%.", "lab_check": "This method missed its lab check. As a share of what measured polycrystals show for each boundary crossed, which is itself uncertain by up to twofold, the median resistance of clean coincidence boundaries was about 90% in Al, 20% in Cu and 20% in Ni. Against less certain measurements it was about 50% in Au and 80% in Mo. Aluminium's coherent twin resisted 9 times as much as in its one measurement, in each of two programs. Earlier studies by this method missed too, as real boundaries in bulk metals resisted more than the calculated ones.", "results": {"r²SCAN": {"specific_resistance_fOhm_m2": 0.374, "conductance_per_fOhm_m2": 0.9279, "perfect_crystal's_ballistic_conductance_per_fOhm_m2": 1.42, "percent_of_channels_reflected": 34.7, "program's_estimate_of_the_k_sum's_error_in_the_conductance_percent": 0.8}, "PBEsol": {"specific_resistance_fOhm_m2": 0.33, "conductance_per_fOhm_m2": 1.004, "perfect_crystal's_ballistic_conductance_per_fOhm_m2": 1.5, "percent_of_channels_reflected": 33.1, "program's_estimate_of_the_k_sum's_error_in_the_conductance_percent": 0.7}, "LAK": {"specific_resistance_fOhm_m2": 0.385, "conductance_per_fOhm_m2": 0.9068, "perfect_crystal's_ballistic_conductance_per_fOhm_m2": 1.39, "percent_of_channels_reflected": 34.9, "program's_estimate_of_the_k_sum's_error_in_the_conductance_percent": 0.7}}, "range_across_methods_as_percent_of_their_mean": 15.4, "resistivity_that_one_such_boundary_across_a_line_every_10_nm_would_add_uOhm_cm": {"r²SCAN": 3.74, "PBEsol": 3.3, "LAK": 3.85}, "copper_calculated_likewise": {"boundary": "Σ49 (9-14)[11-2] symmetric tilt boundary", "specific_resistance_fOhm_m2": {"r²SCAN": 0.153, "PBEsol": 0.151, "LAK": 0.157}, "this_boundary's_over_that": {"r²SCAN": 2.4, "PBEsol": 2.2, "LAK": 2.5}}, "the_boundary": {"about": "In r²SCAN, for the clean boundary in the periodic bicrystal. A bond joins atoms within 3.41 Å. An atom is disturbed if its neighbours lie, as a root mean square, over a tenth of the shortest bond from their places in either grain.", "lattice_constants_A": [3.995, 3.995, 3.995], "energy_J_m2": 0.703, "excess_volume_A3_per_A2": 0.48, "repeat's_area_A2": 79.0, "the_boundary's_plane_is": "no mirror or glide plane", "disturbed_atoms_per_nm2": 29.1, "net_bonds_missing_per_nm2": 16.5, "shortest_distances_A": {"bicrystal": {"Al–Al": 2.5}, "bulk": {"Al–Al": 2.82}}}, "its_electrons": {"method": "r²SCAN", "percent_reflected_at_0.15_eV_below_the_Fermi_level_at_it_and_0.15_eV_above": [33, 35, 35]}, "structure": {"repeat_in_the_plane_A": [[4.8924, 0.0, 0.0], [-1.6308, 16.1442, 0.0]], "lower_crystal": {"fills_the_heights_below_A": 3.789, "vectors_A": [[-4.8924, 0.0, 0.0], [1.6308, -16.1442, 0.0], [0.8154, 6.26, 0.2018]], "atoms_A": [["Al", 2.884, 12.99, 6.917]]}, "atoms_between_A": [["Al", 0.429, 15.962, 3.904], ["Al", 2.867, 6.073, 4.098], ["Al", -1.208, 12.341, 4.303], ["Al", 1.238, 2.447, 4.508], ["Al", 2.055, 8.72, 4.699], ["Al", 2.866, 14.98, 4.904], ["Al", 0.414, 5.077, 5.096], ["Al", 1.226, 11.358, 5.309], ["Al", 3.678, 1.46, 5.517], ["Al", -0.403, 7.721, 5.691], ["Al", 0.408, 13.992, 5.919], ["Al", 2.85, 4.091, 6.106], ["Al", 3.67, 10.37, 6.306], ["Al", 1.222, 0.475, 6.538], ["Al", 2.035, 6.739, 6.697], ["Al", 2.849, 13.018, 6.917], ["Al", 0.4, 3.095, 7.131], ["Al", 1.21, 9.376, 7.314], ["Al", 2.041, 15.637, 7.539], ["Al", -0.415, 5.736, 7.691], ["Al", 0.397, 12.045, 7.941], ["Al", 2.846, 2.13, 8.14], ["Al", 3.653, 8.378, 8.296], ["Al", -0.42, 14.646, 8.578], ["Al", 2.013, 4.756, 8.715], ["Al", 2.85, 11.057, 8.897], ["Al", 0.415, 1.131, 9.193], ["Al", 1.198, 7.38, 9.331], ["Al", 2.035, 13.664, 9.596], ["Al", 4.466, 3.756, 9.753], ["Al", 0.377, 10.06, 9.904], ["Al", 2.883, 0.16, 10.138], ["Al", 3.665, 6.353, 10.27], ["Al", -0.423, 12.689, 10.658], ["Al", 2.036, 2.825, 10.774], ["Al", 2.807, 9.073, 10.863], ["Al", -1.21, 15.283, 11.273], ["Al", 1.145, 5.34, 11.409], ["Al", 2.019, 11.644, 11.533], ["Al", 4.504, 1.872, 11.836], ["Al", 0.374, 8.118, 11.907], ["Al", 1.267, 14.392, 12.248], ["Al", 3.562, 4.37, 12.525], ["Al", -0.551, 10.602, 12.564], ["Al", 2.039, 0.883, 12.645], ["Al", 2.8, 7.107, 12.661], ["Al", 1.058, 12.328, 13.882], ["Al", 1.926, 9.622, 13.915], ["Al", 0.312, 6.213, 13.914], ["Al", 1.1, 3.419, 13.917], ["Al", 4.428, -0.02, 13.917], ["Al", -1.353, 13.448, 14.467], ["Al", 2.775, 7.135, 15.165], ["Al", 1.992, 0.916, 15.193], ["Al", -0.56, 10.662, 15.259], ["Al", 3.535, 4.406, 15.314], ["Al", 1.13, 14.428, 15.592], ["Al", 0.338, 8.151, 15.909], ["Al", 4.456, 1.902, 15.997], ["Al", 1.975, 11.701, 16.277], ["Al", 1.114, 5.383, 16.43], ["Al", -1.309, 15.351, 16.599], ["Al", 2.764, 9.13, 16.937], ["Al", 1.988, 2.863, 17.056], ["Al", -0.484, 12.731, 17.203], ["Al", 3.626, 6.404, 17.562], ["Al", 2.809, 0.2, 17.699], ["Al", 0.326, 10.103, 17.915], ["Al", 4.413, 3.805, 18.077], ["Al", 1.961, 13.71, 18.247], ["Al", 1.159, 7.431, 18.493], ["Al", 0.348, 1.188, 18.659], ["Al", 2.789, 11.099, 18.923], ["Al", 1.962, 4.805, 19.113], ["Al", -0.484, 14.695, 19.265], ["Al", 3.603, 8.434, 19.52], ["Al", 2.788, 2.179, 19.695], ["Al", 0.341, 12.085, 19.896], ["Al", -0.465, 5.789, 20.138], ["Al", 1.977, 15.681, 20.299], ["Al", 1.159, 9.421, 20.514], ["Al", 0.344, 3.148, 20.707], ["Al", 2.793, 13.061, 20.913], ["Al", 1.981, 6.788, 21.126], ["Al", 1.165, 0.521, 21.305], ["Al", 3.612, 10.416, 21.522], ["Al", 2.794, 4.143, 21.726], ["Al", 0.352, 14.038, 21.918], ["Al", -0.457, 7.773, 22.131], ["Al", 3.616, 1.51, 22.319], ["Al", 1.171, 11.402, 22.523], ["Al", 0.362, 5.132, 22.736], ["Al", 2.812, 15.03, 22.928], ["Al", 1.997, 8.769, 23.129], ["Al", 1.179, 2.494, 23.326], ["Al", -1.267, 12.388, 23.527], ["Al", 2.816, 6.126, 23.735]], "upper_crystal": {"fills_the_heights_above_A": 23.841, "vectors_A": [[4.8924, 0.0, 0.0], [-1.6308, 16.1442, 0.0], [-0.8154, -6.26, 0.2018]], "atoms_A": [["Al", 0.378, 3.155, 20.714]]}}, "run_times": ["r²SCAN relaxation between two leads, in our DFT code (167 atoms): 66 s on 32 vCPUs (AMD EPYC).", "r²SCAN transmission in our DFT code (245 atoms): 164 s on one H100.", "PBEsol transmission in our DFT code (245 atoms): 140 s on one H100.", "LAK transmission in our DFT code (245 atoms): 6,665 s on 32 vCPUs (Intel Xeon)."]}